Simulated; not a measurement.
{"defect": "a vacancy of O", "place": "1.7 Å from the electrode's outer plane at interface 1", "stack": "monoclinic HfO₂(010) between W(110) electrodes", "series": ["A vacancy of O (3-fold in the interior), in a stack of monoclinic HfO₂(010) between W(110) electrodes, by its depth", "A vacancy of O at the interface, for monoclinic HfO₂ between electrodes, by the electrode", "A vacancy of O (4-fold in the interior), in a stack of monoclinic HfO₂(010) between W(110) electrodes, by its depth"], "model": "The clean cell has 243 atoms and an area of 107 Å², with sides of 10.6 and 10.2 Å. It repeats the electrode and the oxide with no vacuum, so it's a shorted capacitor with two interfaces, whose outer planes of metal are 21.1 Å apart. The electrode is 5 atomic planes of bcc W(110). It's strained by +1.9% and −1.6% in the plane, to fit the oxide, which has r²SCAN's lattice. The oxide has its exact formula, with no further oxygen for the electrode. From interface 1 to 2, its planes of 8 cations have 8, 16, 16, 16, 16, 16, 16 and 8 O atoms before, between and after them. The learned potential PET-MAD annealed its faces from 2200 K, with springs that kept the electrode whole and the layers from mixing. r²SCAN took the lowest of 3 such stacks, tried 14 local disturbances on it (none of the last round lowered it by over 0.06 eV), and relaxed its atoms and period. It is one model, and a real interface has many structures.", "method": "Plane-wave PAW DFT, with waves that fade out about a cutoff of 510 eV and end at 561, a shifted 2×2×1 k-mesh and 0.2 eV of Gaussian smearing, extrapolated to none. The meta-GGA r²SCAN relaxed all the atoms. The screened hybrid HSE06, the meta-GGA LAK and the GGA PBEsol are single points on its structures. Each functional's last run had a search for lower electronic states, and a free spin unless a note says otherwise. A hybrid gives the oxide the widest gap of these, and is the least suited to the metal. The learned potential PET-MAD relaxed 9 starts at this site. r²SCAN relaxed 3 of the resulting forms. Before r²SCAN's lowest form was chosen, another learned potential relaxed 64 distortions of the best so far, and r²SCAN relaxed 2 of the new forms that it gave. The lattice is the clean stack's. Every formation energy includes r²SCAN's step to a 4×4×1 mesh, which is −0.00 eV. The oxide's band edges are its bulk's in the same functional, lined up by the potential at its inner atoms. The cell is neutral, so any charge on the defect comes from the electrodes, whose Fermi level sets it. Every value is for this cell's 9.4 × 10¹³ defects per cm², with no correction to a lone defect. Inside the oxide that density favours smaller charges, lowers a positive defect's levels and raises a negative one's. No value has vibrations or temperature.", "known_errors": "Against 10 measured barriers for electrons, in stacks with stoichiometric interfaces, HSE06 was 1.34 eV off on average (42% of their size), mostly too low. That failed our check, as it did no better between like cases than predicting no change. Against 8 measured barriers for electrons, in stacks with oxidised interfaces, HSE06 was 0.80 eV off on average (25% of their size), mostly too low. That failed our check, as it did no better between like cases than predicting no change. A defect's shift of the barrier had the measured sign in 9 of 9 cases in HSE06, as a median over sites, though 7 of those medians were under 0.1 eV. No formation energy or size of a shift was checked. Where this model's barriers differ from a real gate's, a defect inside the oxide can take another charge there, and its energy differs by about its charge times that. In r²SCAN, doubling the cell's area (at one k-point) lowered the formation energies of charged defects inside the oxide by 0.07 to 0.21 eV in HfO₂ (four cases, averaging 3.5% of their mean size) and by 0.4 to 0.5 eV in SiO₂ (three, 23%). It moved two in amorphous Al₂O₃ by −0.1 and +0.7 eV, the second of which had rebuilt the small cell's glass, and two at an interface by up to 0.06 eV. A harder search, from other random starts, agreed within 0.02 eV in 22 of 23 sampled cases, and lowered one O vacancy in a glass by 1.4 eV (23%). Both used only PET-MAD. Further starts from another learned potential lowered 5 of 50 cases by over 0.1 eV, by a median of 0.4 eV (19%) and up to 4.8, and the method says whether this case had those. No search annealed, so a lower form can still be missed, above all in a glass.", "conventions": "A formation energy exchanges atoms with O₂ molecules. Edges and peaks count from the Fermi level, and the near atoms' places from the defect, with z rising through the oxide from interface 1 to 2. The barrier runs from the Fermi level to the oxide's conduction edge. The bands' shift fades towards a far electrode because the two are shorted. The barrier's shift follows that of the bands back to the nearer interface, and a positive one raises the electrode's effective work function. A peak is one in the density of Kohn–Sham states on the oxide's atoms near the defect, between −5 and +2.8 eV, and isn't a charge transition level. An orbital of both spins that lay wholly on those atoms would count as two states. The energy of moving this site's O atom elsewhere is the vacancy's formation energy plus that of the O in its new place, in a separate cell with r²SCAN's structure, so the two don't interact. A negative scavenging energy means that the electrode's interior would take it. An O that is added at the interface often takes another's site and pushes that one along it or into the oxide, so its energy depends on this model's structure.", "the_site_in_the_clean_stack_in_r²SCAN": [{"atom": "O77", "bonds_angstrom": ["Hf 2.01", "W 2.04", "W 2.21"], "bader_charge": -1.27}], "formation_energy_eV": {"HSE06": 4.28, "LAK": 4.46, "r²SCAN": 4.59, "PBEsol": 4.48}, "scavenging_energies_eV": {"between the electrode's inner atoms": {"HSE06": 4.94, "LAK": 5.26, "r²SCAN": 4.88, "PBEsol": 4.54}}, "moving_its_O_to_the_nearer_interface_eV": {"HSE06": -0.51, "LAK": -0.41, "r²SCAN": -0.48, "PBEsol": -0.4}, "electron_barrier_of_the_clean_interface_eV": {"HSE06": 1.43, "LAK": 1.17, "r²SCAN": 1.04, "PBEsol": 0.79}, "shift_of_that_barrier_eV": {"HSE06": 0.0, "LAK": 0.02, "r²SCAN": 0.01, "PBEsol": 0.01}, "agreement_of_the_functionals": {"formation_energy": "the same sign in all, with a spread of 0.31 eV, or 7% of its mean size", "shift_of_the_barrier": "within 0.02 eV of zero in all, with a spread of 0.02 eV"}, "relaxed_structure": {"r²SCAN": {"bonds_angstrom": {"Hf91": {"O107": 2.07, "O95": 2.1, "O97": 2.14, "O81": 2.15, "O101": 2.17, "W61": 3.16}, "W61": {"W49": 2.67, "W64": 2.67, "W67": 2.71, "W46": 2.73, "W62": 2.74, "W73": 2.89, "W65": 3.0, "W48": 3.08, "W72": 3.14, "W47": 3.15, "Hf91": 3.16}, "W62": {"O79": 2.21, "W65": 2.72, "W61": 2.74, "W63": 2.76, "W47": 2.8, "W50": 2.87, "W66": 3.18, "W59": 3.23, "W49": 3.33, "Hf89": 3.59}}, "distances_across_the_vacancy_angstrom": {"W61–W62": {"now": 2.74, "clean": 2.79}, "Hf91–W61": {"now": 3.16, "clean": 3.23}, "Hf91–W62": {"now": 4.02, "clean": 3.98}}, "largest_move_of_a_host_atom_angstrom": {"within 5 Å": 0.18, "beyond": 0.1}, "near_atoms_angstrom": {"W61": [0.01, -1.05, -1.7], "Hf91": [0.94, -1.2, 1.31], "W62": [0.42, 1.65, -1.48], "O79": [2.16, 1.26, -0.18], "O107": [-0.05, -0.05, 2.72], "W65": [-2.2, 0.99, -1.77], "O81": [2.64, -1.73, 0.1], "W73": [2.81, -0.33, -1.6], "O95": [2.54, -0.1, 2.12], "O80": [-2.76, -1.85, 0.34], "Hf86": [-2.86, 1.57, 0.96], "O97": [-0.47, -2.48, 2.29], "W64": [-2.58, -1.69, -1.62], "O94": [-2.78, -0.04, 2.18], "O99": [-1.46, 2.53, 2.22], "O103": [1.14, 2.61, 2.54], "Hf84": [-1.71, -3.47, 0.88], "Hf89": [0.04, 3.82, 1.35], "W49": [-1.1, -0.04, -3.91], "W67": [-0.16, -3.75, -1.58], "O101": [2.14, -2.6, 2.48], "W47": [1.59, 0.66, -3.82], "W72": [2.47, -3.0, -1.66], "W66": [-2.07, 3.63, -1.5], "W46": [1.35, -2.04, -3.87], "W63": [0.59, 4.4, -1.58], "W50": [-0.82, 2.68, -3.84], "W48": [-1.36, -2.73, -3.89], "W59": [1.84, 3.33, -3.84]}}}, "other_minima_without_the_electronic_search": {"r²SCAN": [{"eV_higher": 0.13}, {"eV_higher": 0.23}]}, "electrons": {"HSE06": {"oxide_edges_nearest_the_defect_in_the_clean_stack_eV": {"valence": -4.25, "conduction": 1.43}, "those_edges_as_the_layer_of_defects_shifts_them_eV": {"valence": -4.24, "conduction": 1.44}, "peaks_that_it_adds_in_that_gap": "none found", "bader_electrons_gained_by_the_electrode": 1.02, "bader_charges": {"Hf91": 2.46, "W61": -0.31, "W62": 0.16}, "their_changes_from_the_clean_stack": {"Hf91": -0.21, "W61": -0.56, "W62": -0.28}, "spin_on_the_near_atoms_muB": 0.0, "shift_of_the_oxide's_bands_eV_by_distance_from_that_interface": {"5 Å": 0.01, "8 Å": 0.0, "11 Å": -0.01, "14 Å": -0.01, "17 Å": 0.0}}, "LAK": {"oxide_edges_nearest_the_defect_in_the_clean_stack_eV": {"valence": -3.63, "conduction": 1.17}, "those_edges_as_the_layer_of_defects_shifts_them_eV": {"valence": -3.61, "conduction": 1.19}, "peaks_that_it_adds_in_that_gap": "none found", "bader_electrons_gained_by_the_electrode": 1.04, "bader_charges": {"Hf91": 2.45, "W61": -0.31, "W62": 0.14}, "their_changes_from_the_clean_stack": {"Hf91": -0.22, "W61": -0.54, "W62": -0.27}, "spin_on_the_near_atoms_muB": 0.28, "shift_of_the_oxide's_bands_eV_by_distance_from_that_interface": {"5 Å": 0.02, "8 Å": 0.01, "11 Å": 0.0, "14 Å": -0.01, "17 Å": -0.01}}, "r²SCAN": {"oxide_edges_nearest_the_defect_in_the_clean_stack_eV": {"valence": -3.54, "conduction": 1.04}, "those_edges_as_the_layer_of_defects_shifts_them_eV": {"valence": -3.53, "conduction": 1.05}, "peaks_that_it_adds_in_that_gap": "none found", "bader_electrons_gained_by_the_electrode": 1.0, "bader_charges": {"Hf91": 2.4, "W61": -0.3, "W62": 0.15}, "their_changes_from_the_clean_stack": {"Hf91": -0.22, "W61": -0.54, "W62": -0.27}, "spin_on_the_near_atoms_muB": 0.0, "shift_of_the_oxide's_bands_eV_by_distance_from_that_interface": {"5 Å": 0.01, "8 Å": 0.0, "11 Å": 0.0, "14 Å": -0.01, "17 Å": -0.01}}, "PBEsol": {"oxide_edges_nearest_the_defect_in_the_clean_stack_eV": {"valence": -3.19, "conduction": 0.79}, "those_edges_as_the_layer_of_defects_shifts_them_eV": {"valence": -3.18, "conduction": 0.8}, "peaks_that_it_adds_in_that_gap": "none found", "bader_electrons_gained_by_the_electrode": 0.94, "bader_charges": {"Hf91": 2.29, "W61": -0.27, "W62": 0.15}, "their_changes_from_the_clean_stack": {"Hf91": -0.21, "W61": -0.52, "W62": -0.27}, "spin_on_the_near_atoms_muB": 0.0, "shift_of_the_oxide's_bands_eV_by_distance_from_that_interface": {"5 Å": 0.01, "8 Å": 0.0, "11 Å": 0.0, "14 Å": -0.01, "17 Å": -0.01}}}, "run_times": ["search of the defect's forms with the learned potential PET-MAD, 3 runs (242 to 244 atoms): 112 to 1,014 s each on 16 vCPUs (AMD EPYC, Intel Xeon).", "relaxation with r²SCAN, 19 runs (242 to 244 atoms): 144 to 901 s each on 16 vCPUs (AMD EPYC, Intel Xeon).", "single point with r²SCAN, 8 runs (242 to 244 atoms): 370 to 1,315 s each on 32 vCPUs (AMD EPYC, Intel Xeon).", "relaxations with a learned potential, and not DFT, 3 runs (242 to 244 atoms): 8 to 12 s each on one shared H100.", "single point with HSE06, 4 runs (242 to 244 atoms): 283 to 525 s each on one H200.", "single point with LAK, 4 runs (242 to 244 atoms): 3,340 to 4,608 s each on 32 vCPUs (AMD EPYC, Intel Xeon).", "single point with PBEsol, 4 runs (242 to 244 atoms): 478 to 894 s each on 32 vCPUs (AMD EPYC, Intel Xeon).", "survey of an interstitial's places with the learned potential PET-MAD, 2 runs (244 atoms): 114 to 199 s each on 16 vCPUs (AMD EPYC, Intel Xeon)."]}